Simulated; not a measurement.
{"formula": "Fe3AlSi2", "space_group": "P4/mmm", "property": "surface energy and work function", "of": {"face": "(0 0 1)", "terminations": ["half a plane of Si, with Fe at 1.39 Å beneath it as cut", "half a plane of Si, with Fe at 1.27 Å beneath it as cut"]}, "method": {"name": "r²SCAN on a slab", "program": "dft", "known_error": "In our r²SCAN tests, work functions were 0.2 eV too low on average and up to 0.7 (37 faces of 16 crystals), and five elements' mean surface energies within 21% of measurement; compounds' are untested."}, "notes": ["The slab has no spin, so any moment that Fe would take up at the face is left out.", "The surface stress is rough: in our test on one face of a metal, it went from 0.8 to 1.9 N/m with the mesh and the thickness.", "The cut leaves half of one plane on each side, and a face that ends in a whole plane can have very different values.", "The cut breaks 52.6 Fe–Si (2.33 to 2.39 Å), 13.1 Fe–Fe (2.66 Å) and 6.6 Al–Si (2.77 Å) bonds per nm², for the two new faces together.", "The slab's two sides differ, so its energy and stress are their means, and any pair of numbers is in the order of the terminations.", "The slab is bare and stoichiometric. A learned potential (PET-OMat) chose its cut and starting positions, from which r²SCAN relaxed it, with its middle held. A reconstruction may have been missed, and no other thickness was tried.", "The remaining notes are on the crystal's structure and ground state.", "r²SCAN puts the magnetic metals Cr, Fe and Co too low in energy beside many of their compounds, so one that has been made can seem unstable, most of all where that element is among its competing phases."], "values": {"mean_surface_energy_J_per_m2": 3.15, "work_function_eV": [4.69, 4.94], "mean_tensile_surface_stress_averaged_over_directions_N_per_m": 0.1, "outer_atoms_move_out_from_slab_middle_A": [{"Si": -0.29}, {"Si": -0.18}]}, "structure": {"cell": {"a": 2.758, "c": 8.311}, "sites": [["Fe", "1a", 0, 0, 0], ["Fe", "2g", 0, 0, 0.32], ["Al", "1d", 0.5, 0.5, 0.5], ["Si", "2h", 0.5, 0.5, 0.1671]], "relaxed_in": "r²SCAN", "starting_structure": "a calculated one from the Open Quantum Materials Database", "slab": {"atoms": 24, "thickness_A": 16.6, "surface_cell": {"a": 3.9, "b": 3.9, "gamma": 90.0}}}, "ground_state": {"method": "r²SCAN", "program": "dft", "energy_above_hull_meV_per_atom": 18, "magnetic_order": "none"}, "notes_on_the_results": {"notes": ["Another cut of this face gives 3.15 J/m², as the mean of its two sides."]}, "run_times": {"this_property": ["The learned potential PET-OMat, first guess at the structure, which DFT may not use (6 atoms): 10 s on 4 vCPUs (AMD EPYC).", "The learned potential PET-OMat, screening and relaxations of candidate slabs, 4 runs (at most 112 atoms): from 27 s (1 face) to 5.3 min (14 faces) on 16 vCPUs, summing to 7.5 min.", "r²SCAN relaxation in a fixed cell, 6 runs (cell with vacuum): from 20 s (12 atoms, 196 k-points, 5 steps) to 2.1 min (60 atoms, 42 k-points, 8 steps) on 16 vCPUs, summing to 6.1 min.", "r²SCAN single point, 8 runs: from 9 s (12 atoms, 1,568 k-points) to 1.9 min (60 atoms, 80 k-points, cell with vacuum) on 16 vCPUs (AMD EPYC), summing to 6.7 min.", "r²SCAN single point, 3 runs: from 15 s (6 atoms, 3,200 k-points) to 30 s (12 atoms, 400 k-points, cell with vacuum) on 4 vCPUs (AMD EPYC), summing to 68 s.", "r²SCAN single point (6 atoms, 3,400 k-points): 41 s on 4 vCPUs (Intel Xeon 6975P-C).", "Together these used 5.5 vCPU-hours.", "These runs were for 6 cuts of its faces together."]}}